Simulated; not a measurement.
{"formula": "FeSi4P4", "space_group": "P1", "property": "surface energy and band edges", "of": {"face": "(0 0 1)", "terminations": ["half a plane of Si, with P at 0.75 Å, Si at 1.50 Å and P at 1.90 Å beneath it as cut", "half a plane of Si, with P at 0.69 Å and Si at 1.21 Å beneath it as cut"]}, "method": {"name": "r²SCAN on a slab, with HSE06 for the band edges that are marked so", "program": "dft", "known_error": "We haven't tested such a face's values against measurement."}, "notes": ["The surface stress is rough: in our test on one face of a metal, it went from 0.8 to 1.9 N/m with the mesh and the thickness.", "The cut leaves half of one plane on each side, and a face that ends in a whole plane can have very different values.", "The cut breaks 15.7 Si–P (2.22 to 2.32 Å) bonds per nm², for the two new faces together.", "The slab's two sides differ, so its energy and stress are their means, and any pair of numbers is in the order of the terminations.", "The slab is bare and stoichiometric. A learned potential (PET-OMat) chose its cut and starting positions, from which r²SCAN relaxed it, with its middle held. A reconstruction may have been missed.", "The remaining notes are on the crystal's structure and ground state.", "The gap in r²SCAN is typically 20 to 30% too narrow, by our tests."], "caution": "Some of these results are doubtful; see the notes after them.", "structure": {"cell": {"a": 4.873, "b": 5.545, "c": 6.06, "alpha": 85.34, "beta": 68.37, "gamma": 70.39}, "sites": [["Fe", "1a", 0, 0, 0], ["Si", "1a", 0.2385, 0.3382, 0.431], ["Si", "1a", 0.3458, 0.5999, 0.8853], ["Si", "1a", 0.681, 0.7771, 0.2165], ["Si", "1a", 0.8473, 0.9715, 0.6973], ["P", "1a", 0.1568, 0.0112, 0.3092], ["P", "1a", 0.3296, 0.2194, 0.7686], ["P", "1a", 0.6341, 0.3998, 0.1177], ["P", "1a", 0.7637, 0.6423, 0.5646]], "relaxed_in": "r²SCAN", "starting_structure": "a calculated one from the Materials Project", "slab": {"atoms": 72, "thickness_A": 22.5, "surface_cell": {"a": 4.87, "b": 10.51, "gamma": 96.3}}}, "values": {"mean_surface_energy_J_per_m2": 1.55, "ionisation_energy_eV": null, "electron_affinity_eV": null, "mean_tensile_surface_stress_averaged_over_directions_N_per_m": 2.3, "outer_atoms_move_out_from_slab_middle_A": [{"Si": -0.63}, {"Si": -0.57}]}, "ground_state": {"method": "r²SCAN", "program": "dft", "energy_above_hull_meV_per_atom": 0, "magnetic_order": "none"}, "notes_on_the_results": {"notes": ["Once relaxed, the slab seems to have an electric field inside, which tilts its levels from one face to the other. So its levels are unreliable, and aren't given as values.", "Relaxing forms new Si–Si bonds of 2.33 Å.", "It moves Si atoms by up to 1.1 Å, so the values are of a face that has rearranged, and may no longer end as it was cut.", "The slab has no gap, because its faces have states of their own or charge passes between them. Moments or a larger reconstruction could open a gap and lower the energy.", "Another cut of this face gives 1.49 J/m², as the mean of its two sides."]}, "run_times": {"this_property": ["The learned potential PET-OMat, first guess at the structure, which DFT may not use (9 atoms): 8 s on 4 vCPUs (AMD EPYC).", "The learned potential PET-OMat, screening and relaxations of candidate slabs, 4 runs (at most 128 atoms): from 67 s (1 face) to 7.2 min (16 faces) on 16 vCPUs (AMD EPYC), summing to 11 min.", "r²SCAN single point, 29 runs: from 14 s (27 atoms, 20 k-points, cell with vacuum) to 4.6 min (90 atoms, 49 k-points, cell with vacuum) on 16 vCPUs (AMD EPYC), summing to 38 min.", "r²SCAN single point, 8 runs: from 11 s (9 atoms, 100 k-points) to 24 s (27 atoms, 9 k-points, cell with vacuum) on 4 vCPUs, summing to 2.3 min.", "r²SCAN relaxation in a fixed cell, 11 runs (cell with vacuum): from 15 s (27 atoms, 9 k-points, 6 steps) to 3.2 min (72 atoms, 32 k-points, 7 steps) on 16 vCPUs (AMD EPYC), summing to 11 min.", "HSE06 single point with band energies (9 atoms, 120 k-points, bands at 8 k-points): 27 s on 16 vCPUs (AMD EPYC).", "r²SCAN single point with band energies, 2 runs (9 atoms, bands at 1 k-point): 12 s (60 k-points) and 19 s (120 k-points) on 4 vCPUs (Intel Xeon).", "r²SCAN single point with band energies (45 atoms, 30 k-points, bands at 29 k-points, cell with vacuum): 57 s on 16 vCPUs (AMD EPYC).", "HSE06 single point, 4 runs (cell with vacuum): from 4.3 min (27 atoms, 9 k-points) to 44 min (54 atoms, 10 k-points) on 16 vCPUs (AMD EPYC), summing to 77 min.", "Together these used 37 vCPU-hours.", "These runs were for 6 cuts of its faces together."]}}